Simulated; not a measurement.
{"molecule": "PtS2", "what": "How platinum disulfide ionises, takes up an electron and breaks into ions, in the gas", "formula": "PtS2", "about": "Each species is calculated as one molecule in vacuum, in its lowest form found. Molecules are chosen to fill series, and some have never been made.", "series": ["The ions of MS2, in the gas", "Ions by the loss of S from MS2, in the gas"], "method": {"program": "PySCF 2.15.1, with density fitting. Our own code converges most of its orbitals, by direct minimisation, moves the atoms, and does some of its sums in a faster order.", "structures": "Relaxed in ωB97X-D3(BJ) and def2-TZVP (def2-SVP on C and H past 12 atoms), with core potentials beyond Kr, and with diffuse s and p functions for an anion. Differences of its forces gave the harmonic vibrations. Hirshfeld's charges and spins rest on spherical, spin-restricted Hartree–Fock atoms in their ground configurations, with fractional fillings.", "search": "A neutral's shapes, conformers and spins were searched with the learned potential OrbMol-v2, and then with DFT. Each ion was relaxed in its likely spins, first in def2-SVP, from the neutral's structure, from forms that the potential proposed and, with up to 8 atoms, from stretched and bent ones. It's the lowest form that any start reached, even if its bonds changed. Other isomers weren't searched for, and may lie lower.", "energies": "Differences of single points on those structures, with all electrons and scalar relativity (X2C), in x2c-TZVPPall with diffuse s, p and d functions (on H, x2c-TZVPall with a diffuse s). Each electronic state is the lowest found in ωB97X-D3(BJ), and the other methods start from it. Open shells are unrestricted, and so is a singlet where that was found to lower it. The main method is ωB97M-V, whose VV10 term is added after convergence, and B2GP-PLYP is a double hybrid. Each species has the spin that is lowest in ωB97M-V, unless all three other functionals put another lower. PBE0, and r²SCAN more so, tend to spread a hole or an extra electron too widely, which makes such ions too stable. An anion counts only if it holds its electron, in ωB97M-V and at its own structure, since the energy of one that doesn't depends on the basis.", "CCSD(T)": "On BHandHLYP's determinant of the same state, in x2c-QZVPPall with diffuse s to f functions (on H, x2c-TZVPPall with diffuse s and p). The empty orbitals are cut to the natural ones with fillings over about 10⁻⁴, and MP2 adds the rest. The valence is correlated, with the outer core of groups 1 to 12 and the filled d shell of groups 13 and 14. It isn't extrapolated to a complete basis.", "shared_terms": "Every method's value includes the same spin–orbit shift, from two-component X2C with Boettger's screening, in a split-valence basis, with 30% exact and 70% non-collinear Slater exchange, whose spin part is scaled where a transition metal's spin would otherwise change. In tests that scaling itself lowered a state by up to 0.14 eV (2% of an ionisation energy), and which states had it isn't recorded. The shift can also miss much of a degenerate level's lowering, which matters most in small radicals of heavy metals. Adiabatic values and thresholds are for 0 K, with the same unscaled zero-point energies. Vertical ones have none. An affinity is positive where the anion lies below the neutral."}, "checks_against_measurements": ["On 24 measured vertical ionisation energies of transition metals' compounds (d⁰ and d¹⁰ halides and oxides, metallocenes and two carbonyls), ωB97M-V is off by a mean of 0.22 eV (2.3%), which passes the limit of 5% that was set beforehand, as do its trends. It had no case like this one, so this counts as unchecked.", "On 23 measured adiabatic ionisation energies of transition metals' compounds (small oxides, carbonyls, Cp compounds and three monofluorides), ωB97M-V is off by a mean of 0.22 eV (2.9%), which passes the limit of 5% that was set beforehand, as do its trends. It had no case like this one, so this counts as unchecked.", "On 36 measured adiabatic electron affinities of transition metals' compounds (mostly oxides and carbonyls, with only two halides), ωB97M-V is off by a mean of 0.20 eV (9.8%), which passes the limit of 12% that was set beforehand, as do its trends. It had no case like this one, so this counts as unchecked.", "On 14 measured vertical detachment energies (two thirds of them of metal halides' closed-shell anions), ωB97M-V is off by a mean of 0.13 eV (2.7%), but that is too few to judge. It gave no value for 1 more. Its mean signed error is -2.0%, and its largest is 0.22 eV. Its differences between related molecules are 17% off, and 5 of the 5 that are clearly not zero have the right sign. The other methods' mean errors are PBE0-D3(BJ) 11.1% on 14, r²SCAN-D4 15.0% on 14, B2GP-PLYP-D3(BJ) 5.4% on 14, CCSD(T) 1.2% on 14.", "On 16 measured thresholds of dissociative ionisation (of halomethanes, three hydrides and three carbonyls), ωB97M-V is off by a mean of 0.25 eV (2.1%), which passes the limit of 3% that was set beforehand, as do its trends. It had no case like this one, so this counts as unchecked.", "Vertical affinities and the other thresholds have no check of their own."], "check_of_the_search": "120 of these molecules, of up to 25 atoms, were drawn at random and calculated again from other starts, with twice the search. Of 63 main-group ones, 59 kept their ionisation energies and adiabatic affinity within 0.05 eV (about 0.5% of an ionisation energy), and in 1 a value changed by over 0.2 eV or only one search found the ion. Of 57 with a transition metal, 54 kept their ionisation energies and adiabatic affinity within 0.05 eV (about 0.5% of an ionisation energy), and in none a value changed by over 0.2 eV or only one search found the ion.", "check_in_a_second_code": "Psi4 1.11 repeated ωB97M-V's single points for 56 small molecules drawn at random, from its own first guess and with no search for the electronic state. Of 99 adiabatic ionisation energies and affinities, 88 agree within 0.02 eV (about 0.2% of an ionisation energy, or 1% of an affinity), and 9 differ by over 0.1 eV. In 8 of those Psi4's total energies are the higher, as they would be if it stopped in a higher state. The median difference is 0.3 meV. ", "doubts": ["Some of these results are doubtful; see the notes after them."], "ionisation": {"vertical_ionisation_energy": {"eV": {"ωB97M-V": 9.65, "PBE0-D3(BJ)": 9.65, "r²SCAN-D4": 9.65, "B2GP-PLYP-D3(BJ)": 10.03, "CCSD(T)": 9.83}, "agreement": "They agree on its sign, and span 0.38 eV (4% of ωB97M-V's).", "of_which_eV": {"spin–orbit": -0.03}}, "adiabatic_ionisation_energy": {"the_ion_is": "rearranged", "eV": {"ωB97M-V": 9.06, "PBE0-D3(BJ)": 9.32, "r²SCAN-D4": 9.8, "B2GP-PLYP-D3(BJ)": 9.52, "CCSD(T)": 9.68}, "agreement": "They agree on its sign, and span 0.74 eV (8% of ωB97M-V's).", "of_which_eV": {"zero-point": 0.0, "spin–orbit": 0.11}}, "the_ion's_relaxation_from_the_neutral's_structure_in_ωB97M-V_eV": -0.73, "the_orbital_that_is_emptied_in_ωB97M-V": {"percent_on": {"Pt 5d": 37, "S 3p": 36, "Pt 6s": 25}, "rms_radius_Å": 1.7, "note": "One of the two states is a broken-symmetry singlet, which can make this orbital too local.", "without_that_electron_it_is_a": "doublet"}, "notes": ["PtS2⁺ has 1 new S–S contact at a bonding distance (2.05 Å).", "A spectrum is unlikely to show the adiabatic value, since that form is so unlike the neutral, and a barrier may lie between them.", "In the search's def2-SVP, the lowest form with the neutral's bonds is a quartet 0.3 eV higher, which may not be a minimum."]}, "attachment": {"vertical_electron_affinity": {"eV": {"ωB97M-V": 3.14, "PBE0-D3(BJ)": 3.08, "r²SCAN-D4": 3.0, "B2GP-PLYP-D3(BJ)": 3.36, "CCSD(T)": 3.1}, "agreement": "They agree on its sign, and span 0.36 eV (11% of ωB97M-V's).", "of_which_eV": {"spin–orbit": 0.01}}, "adiabatic_electron_affinity": {"eV": {"ωB97M-V": 3.17, "PBE0-D3(BJ)": 3.14, "r²SCAN-D4": 3.1, "B2GP-PLYP-D3(BJ)": 3.01, "CCSD(T)": 3.14}, "agreement": "They agree on its sign, and span 0.16 eV (5% of ωB97M-V's).", "of_which_eV": {"zero-point": 0.0, "spin–orbit": 0.09}}, "anion's_vertical_detachment_energy": {"eV": {"ωB97M-V": 3.28, "PBE0-D3(BJ)": 3.24, "r²SCAN-D4": 3.18, "B2GP-PLYP-D3(BJ)": 3.11, "CCSD(T)": 3.21}, "agreement": "They agree on its sign, and span 0.17 eV (5% of ωB97M-V's).", "of_which_eV": {"spin–orbit": 0.13}}, "the_ion's_relaxation_from_the_neutral's_structure_in_ωB97M-V_eV": 0.04, "the_extra_electron's_orbital_in_the_relaxed_anion_in_ωB97M-V": {"percent_on": {"S 3p": 72, "Pt 5d": 27}, "rms_radius_Å": 1.9, "note": "One of the two states is a broken-symmetry singlet, which can make this orbital too local.", "without_that_electron_it_is_a": "singlet"}}, "breaking": {"a_threshold_is": "The least energy that an electron has to bring, for two parts at rest in their lowest forms. An ion can appear later than that, since no barrier or rate of breaking is calculated, and attachment happens only at the molecule's resonances, which aren't calculated either. A negative threshold means that the step gives out energy. To break a bond into neutrals or an ion pair, an electron usually has to excite the molecule first, which can take several eV more than the energy given. Only the breaks that are listed were calculated, and another, such as one within a ligand or the loss of H2 or HX, may need less.", "breaks": [{"parts": [{"species": "PtS", "name": "platinum monosulfide", "spins": {"PtS": "triplet", "PtS⁺": "quartet", "PtS⁻": "doublet"}, "in_ωB97M-V_eV": {"adiabatic ionisation energy": 9.04, "adiabatic electron affinity": 2.13}}, {"species": "S", "name": "sulfur atom", "spins": {"S": "triplet", "S⁺": "quartet", "S⁻": "doublet"}, "in_ωB97M-V_eV": {"adiabatic ionisation energy": 10.38, "adiabatic electron affinity": 2.13}}], "thresholds": [{"bond dissociation energy at 0 K": "PtS2 → PtS + S", "eV": {"ωB97M-V": 3.25, "PBE0-D3(BJ)": 3.46, "r²SCAN-D4": 3.82, "B2GP-PLYP-D3(BJ)": 3.29, "CCSD(T)": 3.46}, "agreement": "They agree on its sign, and span 0.57 eV (18% of ωB97M-V's).", "of_which_eV": {"zero-point": -0.03, "spin–orbit": 0.07}}, {"dissociative ionisation": "e⁻ + PtS2 → PtS⁺ + S + 2 e⁻", "eV": {"ωB97M-V": 12.28, "PBE0-D3(BJ)": 12.67, "r²SCAN-D4": 13.27, "B2GP-PLYP-D3(BJ)": 12.71, "CCSD(T)": 12.79}, "agreement": "They agree on its sign, and span 0.99 eV (8% of ωB97M-V's).", "of_which_eV": {"zero-point": -0.03, "spin–orbit": 0.07}, "dissociation_energy_of_PtS2⁺_into_these_in_ωB97M-V_eV": 3.23}, {"dissociative ionisation": "e⁻ + PtS2 → PtS + S⁺ + 2 e⁻", "eV": {"ωB97M-V": 13.63, "PBE0-D3(BJ)": 13.86, "r²SCAN-D4": 14.19, "B2GP-PLYP-D3(BJ)": 13.56, "CCSD(T)": 13.71}, "agreement": "They agree on its sign, and span 0.63 eV (5% of ωB97M-V's).", "of_which_eV": {"zero-point": -0.03, "spin–orbit": 0.08}, "dissociation_energy_of_PtS2⁺_into_these_in_ωB97M-V_eV": 4.57}, {"dissociative attachment": "e⁻ + PtS2 → PtS⁻ + S", "eV": {"ωB97M-V": 1.12, "PBE0-D3(BJ)": 1.38, "r²SCAN-D4": 1.74, "B2GP-PLYP-D3(BJ)": 1.18, "CCSD(T)": 1.27}, "agreement": "They agree on its sign, and span 0.62 eV (55% of ωB97M-V's).", "of_which_eV": {"zero-point": -0.03, "spin–orbit": -0.09}, "dissociation_energy_of_PtS2⁻_into_these_in_ωB97M-V_eV": 4.29}, {"dissociative attachment": "e⁻ + PtS2 → PtS + S⁻", "eV": {"ωB97M-V": 1.12, "PBE0-D3(BJ)": 1.39, "r²SCAN-D4": 1.69, "B2GP-PLYP-D3(BJ)": 1.29, "CCSD(T)": 1.44}, "agreement": "They agree on its sign, and span 0.57 eV (51% of ωB97M-V's).", "of_which_eV": {"zero-point": -0.03, "spin–orbit": 0.05}, "dissociation_energy_of_PtS2⁻_into_these_in_ωB97M-V_eV": 4.29}, {"ion pair": "e⁻ + PtS2 → PtS⁺ + S⁻ + e⁻", "eV": {"ωB97M-V": 10.16, "PBE0-D3(BJ)": 10.6, "r²SCAN-D4": 11.14, "B2GP-PLYP-D3(BJ)": 10.71, "CCSD(T)": 10.76}, "agreement": "They agree on its sign, and span 0.98 eV (10% of ωB97M-V's).", "of_which_eV": {"zero-point": -0.03, "spin–orbit": 0.05}}]}], "notes": ["In ωB97M-V the lowest dissociative ionisation here is e⁻ + PtS2 → PtS⁺ + S + 2 e⁻, at 12.28 eV. It's the lowest in the other methods too.", "In ωB97M-V the lowest dissociative attachment here is e⁻ + PtS2 → PtS⁻ + S, at 1.12 eV. Another is lower in r²SCAN-D4."]}, "structures": [{"species": "PtS2", "spin": "singlet", "⟨S²⟩_in_ωB97M-V": 0.9, "spins_relaxed": ["singlet", "triplet", "quintet"], "electronic_energies_of_other_low_spins_over_this_one_eV": {"triplet": {"ωB97M-V": 0.47, "PBE0-D3(BJ)": 0.55, "r²SCAN-D4": 0.51, "B2GP-PLYP-D3(BJ)": 0.54}}, "starts_relaxed": {"by the learned potential": 30, "by DFT": 17}, "in_ωB97X-D3(BJ)": {"parts": [{"part": "Pt", "count": 1, "Hirshfeld_charge_e": 0.14, "Hirshfeld_spin": 0.0}, {"part": "S", "count": 1, "distances_Å": {"Pt–S": 2.083}, "Hirshfeld_charge_e": -0.07, "Hirshfeld_spin": -0.99}, {"part": "S", "count": 1, "distances_Å": {"Pt–S": 2.083}, "Hirshfeld_charge_e": -0.07, "Hirshfeld_spin": 0.99}], "angles_degrees": {"S–Pt–S": [153]}, "zero_point_energy_eV": 0.063, "harmonic_wavenumbers_cm⁻¹": "49 468 494", "atoms_Å": "Pt 0.000 0.000 0.000; S -0.831 -1.902 -0.176; S 1.433 1.341 0.696"}}, {"species": "PtS2⁺", "spin": "quartet", "⟨S²⟩_in_ωB97M-V": 3.77, "spins_relaxed": ["doublet", "quartet", "sextet"], "electronic_energies_of_other_low_spins_over_this_one_eV": {"doublet": {"ωB97M-V": 0.35, "PBE0-D3(BJ)": 0.07, "r²SCAN-D4": -0.34, "B2GP-PLYP-D3(BJ)": -0.09, "note": "This is a mixture of spins (⟨S²⟩ is 1.67 in ωB97M-V), so the pure doublet's gap may differ much."}}, "starts_relaxed": {"by the learned potential": 54, "by DFT": 15}, "in_ωB97X-D3(BJ)": {"parts": [{"part": "Pt", "count": 1, "Hirshfeld_charge_e": 0.58, "Hirshfeld_spin": 1.16}, {"part": "S", "count": 2, "distances_Å": {"Pt–S": 2.254}, "Hirshfeld_charge_e": 0.21, "Hirshfeld_spin": 0.92}], "angles_degrees": {"S–Pt–S": [54]}, "zero_point_energy_eV": 0.066, "harmonic_wavenumbers_cm⁻¹": "212 253 596", "atoms_Å": "Pt 0.000 0.000 0.000; S 0.575 -1.957 0.959; S 1.741 -0.329 1.395"}}, {"species": "PtS2⁻", "spin": "doublet", "⟨S²⟩_in_ωB97M-V": 1.05, "spins_relaxed": ["doublet", "quartet"], "starts_relaxed": {"by the learned potential": 40, "by DFT": 14}, "in_ωB97X-D3(BJ)": {"parts": [{"part": "Pt", "count": 1, "Hirshfeld_charge_e": -0.11, "Hirshfeld_spin": 0.49}, {"part": "S", "count": 1, "distances_Å": {"Pt–S": 2.137}, "Hirshfeld_charge_e": -0.45, "Hirshfeld_spin": -0.29}, {"part": "S", "count": 1, "distances_Å": {"Pt–S": 2.115}, "Hirshfeld_charge_e": -0.44, "Hirshfeld_spin": 0.8}], "angles_degrees": {"S–Pt–S": [180]}, "zero_point_energy_eV": 0.06, "harmonic_wavenumbers_cm⁻¹": "18i 86 404 472", "atoms_Å": "Pt 0.000 0.000 0.000; S -0.217 -0.354 2.096; S 0.217 0.354 -2.074"}}], "notes_on_the_results": {"doubts": ["ωB97M-V is 0.62 eV from CCSD(T) for the adiabatic ionisation energy (and over 0.35 eV for 2 thresholds), so the main value is unsure.", "CCSD(T) is unsure, since its triples move it by 0.69 eV for e⁻ + PtS2 → PtS⁺ + S + 2 e⁻.", "In ωB97M-V, PtS2 is a mixture of spins (⟨S²⟩ is 0.90, against 0.00 for a pure singlet), and no energy is corrected for that.", "The methods disagree on the spin of PtS2⁺: the doublet is lower in r²SCAN-D4 and B2GP-PLYP-D3(BJ), by up to 0.34 eV. The relaxed PtS2⁺ is taken as the quartet in every method.", "In ωB97M-V, PtS2⁻ is a mixture of spins (⟨S²⟩ is 1.05, against 0.75 for a pure doublet), and no energy is corrected for that.", "In ωB97M-V, PtS2⁺ at the neutral's structure is a mixture of spins (⟨S²⟩ is 1.83, against 0.75 for a pure doublet), and no energy is corrected for that.", "In the reference determinant of CCSD(T), PtS2⁻ at the neutral's structure is a mixture of spins (⟨S²⟩ is 0.96, against 0.75 for a pure doublet), which makes CCSD(T) less sure.", "In ωB97M-V, PtS2 at the anion's structure is a mixture of spins (⟨S²⟩ is 1.01, against 0.00 for a pure singlet), and no energy is corrected for that.", "In B2GP-PLYP-D3(BJ) the vertical affinity is above the adiabatic one, by up to 0.43 eV in electronic energy, which a method's own lowest structures and states couldn't give. These are single points on ωB97X-D3(BJ)'s, so at least one of the two values is poor there."]}, "run_times": ["search over shapes, conformers and spins, with the learned potential OrbMol-v2, 2 runs (2 to 3 atoms): 14 to 17 s each on 4 vCPUs (AMD EPYC, Intel Xeon).", "ωB97X-D3(BJ) relaxations of a neutral species, with its vibrations, and its single points in four functionals and with spin–orbit coupling, and its ions at that structure, its Hartree–Fock orbitals and its dipole in small fields, in PySCF, 3 runs (1 to 3 atoms): 23 to 975 s each on 4 vCPUs (AMD EPYC, Intel Xeon).", "CCSD(T) in a quadruple-zeta basis, in PySCF, 9 runs (2 to 3 atoms): 84 to 615 s each on 8 vCPUs (AMD EPYC).", "search over the ions' shapes, conformers and spins, with the learned potential OrbMol-v2 (3 atoms): 19 s on 4 vCPUs (AMD EPYC).", "ωB97X-D3(BJ) relaxations of a cation, with its vibrations, and its single points in four functionals and with spin–orbit coupling, in PySCF, 3 runs (1 to 3 atoms): 10 to 783 s each on 4 vCPUs (AMD EPYC).", "ωB97X-D3(BJ) relaxations of an anion, with its vibrations, and its single points in four functionals and with spin–orbit coupling, in PySCF, 3 runs (1 to 3 atoms): 16 to 596 s each on 4 vCPUs (AMD EPYC).", "CCSD(T) in a quadruple-zeta basis, in PySCF, 3 runs (1 atoms): 6 to 7 s each on 4 vCPUs (AMD EPYC).", "a repeat of two charges' ωB97M-V single points, for the orbital between them, in PySCF, 3 runs (3 atoms): 82 to 90 s each on 4 vCPUs (AMD EPYC, Intel Xeon)."]}